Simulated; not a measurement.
{"formula": "EuHfS3", "space_group": "Pnma", "property": "electric field gradients and quadrupole couplings", "method": {"name": "r²SCAN", "program": "dft", "known_error": "In our tests on 74 crystals, none a known magnet or with a U, 83 quadrupole couplings lay typically 10% from the measured ones, but small ones can be far off, and in four salts with nearly degenerate d orbitals Fe's Mössbauer splittings were mostly 1.6 to 3 times too large."}, "notes": ["The gradients are for atoms at rest. Vzz is the tensor's principal value of largest size. A coupling is the size of eQVzz/h, for the isotope's tabulated quadrupole moment Q (Stone, IAEA, INDC(NDS)-0833, 2021). A site's number counts its element's sites in the structure's order.", "Spin–orbit coupling is left out, which can move the gradients at and beside Eu and Hf. In our tests it moved some heavy elements' by next to nothing, and Bi's in Bi₂Se₃ by over half.", "We haven't compared a gradient at Eu with measurement, so the known error doesn't cover it.", "The gradients are those of the magnetic state, whose order, uneven filling of the orbitals or slight distortion can give a site a gradient or an asymmetry that the structure's symmetry forbids. Where it makes a site's atoms differ, the largest is given. An NQR line leaves out the hyperfine field of that order, which would split it.", "The remaining notes are on the crystal's structure and ground state.", "r²SCAN can make the volume of a compound of divalent Eu 5% too small.", "r²SCAN puts europium's filled 4f states too high, so the real gap may be much wider than r²SCAN's.", "With spin–orbit coupling a gap in r²SCAN is usually too narrow, so it needn't be nearer the real one than the gap without.", "r²SCAN can choose the wrong magnetic order, or give one to a crystal that really has none."], "values": {"sites": {"Eu": {"Vzz_1e21_V_per_m2": -7.44, "asymmetry": 0.28, "isotope": "151Eu", "quadrupole_coupling_size_MHz": 163, "highest_NQR_line_MHz": 48.0}, "Hf": {"Vzz_1e21_V_per_m2": 5.8, "asymmetry": 0.61, "isotope": "177Hf", "quadrupole_coupling_size_MHz": 473, "highest_NQR_line_MHz": 97.4}, "S1": {"Vzz_1e21_V_per_m2": 2.06, "asymmetry": 0.76, "Vzz_axis": "along b", "isotope": "33S", "quadrupole_coupling_size_MHz": 3.46, "highest_NQR_line_MHz": 1.89}, "S2": {"Vzz_1e21_V_per_m2": -2.81, "asymmetry": 0.65, "Vzz_axis": "at 62° to its shortest bond (to Hf)", "isotope": "33S", "quadrupole_coupling_size_MHz": 4.71, "highest_NQR_line_MHz": 2.51}}}, "structure": {"cell": {"a": 7.09, "b": 9.639, "c": 6.607}, "sites": [["Eu", "4c", 0.0901, 0.25, 0.469], ["Hf", "4a", 0, 0, 0], ["S", "4c", 0.4768, 0.25, 0.6089], ["S", "8d", 0.1933, 0.5543, 0.6859]], "relaxed_in": "r²SCAN", "starting_structure": "a calculated one from the Materials Project"}, "ground_state": {"method": "r²SCAN", "program": "dft", "energy_above_hull_meV_per_atom": 0, "magnetic_order": "antiferromagnetic"}, "notes_on_the_results": {"notes": ["By Löwdin's projections, S1's p orbital along the axis of Vzz holds 1.54 electrons, and the two across it 1.59 each on average; S2's p orbital along the axis of Vzz holds 1.62 electrons, and the two across it 1.56 each on average. These counts move charge from anions to cations, so they compare only between sites with like neighbours, and to about 0.03 electron. In our tests an imbalance of under 0.2 electron followed the gradient poorly."]}, "run_times": {"this_property": ["r²SCAN single point with electric field gradients (20 atoms, 96 k-points, spin-polarised): 1.8 min on 16 vCPUs (AMD EPYC).", "r²SCAN single point (20 atoms, 96 k-points, spin-polarised): 2.1 min on 16 vCPUs (AMD EPYC).", "Together these used 62 vCPU-minutes."]}}